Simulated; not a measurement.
{"formula": "Sr8Cu3In4N5", "space_group": "Immm", "property": "Seebeck coefficient against doping and temperature", "of": {"carriers": "electrons"}, "method": {"name": "Boltzmann equation at a constant relaxation time, on HSE06's bands with spin–orbit coupling, as our own script fitted them to its levels and r²SCAN's", "program": "The DFT code and BoltzTraP2 26.3.1", "known_error": "In our tests on five undoped semimetals at 300 K, it had the wrong sign in two, and missed the measured coefficients by 8 to 79 μV/K, while it gave another, Fe₂VAl, a false gap of about 1 eV. In later tests with the DFT code on ScAs and WSi₂, whose bands overlap by over 1 eV, it had the right signs, and missed their small coefficients by up to 7 μV/K. Our only test on a doped crystal whose bands overlap by over 0.1 eV in r²SCAN was Cu₃SbSe₄, which is really a semiconductor, and there it missed measured coefficients by up to 370 μV/K."}, "notes": ["Each mass is that of one parabolic band with as many electrons and the same conductivity or Seebeck coefficient. Those are of the electrons alone, and count the undoped crystal's own among them. The Seebeck mass is null where no such band was found.", "While one sign of carrier conducts, the coefficient depends on how the relaxation time changes with energy, and not on its length. The second set of values has scattering in proportion to the density of states, which in doped crystals missed measurements by more, nearly always falling short, and sometimes had the wrong sign. Among undoped semimetals it had the measured sign in CoSi, NbP, NbAs, TaAs and ScAs, but on r²SCAN's bands not in Fe₂VAl.", "Doping only moves the Fermi level in the static crystal's bands, which is crude at 10²¹ per cm³. Phonon drag and polarons are left out, and whether the crystal can be so doped or so heated isn't calculated."], "caution": "Some of these results are doubtful; see the notes after them.", "values": {"seebeck_coefficient_microvolt_per_K": null}, "structure": {"cell": {"a": 3.819, "b": 12.393, "c": 18.948}, "sites": [["Sr", "8l", 0, 0.3482, 0.4019], ["Sr", "8l", 0, 0.352, 0.2109], ["Cu", "2a", 0, 0, 0], ["Cu", "4i", 0, 0, 0.1924], ["In", "4g", 0, 0.35, 0], ["In", "4i", 0, 0, 0.4177], ["N", "2b", 0, 0.5, 0.5], ["N", "8l", 0, 0.1506, 0.1944]], "relaxed_in": "r²SCAN", "starting_structure": "a measured one from the Crystallography Open Database"}, "ground_state": {"method": "r²SCAN", "program": "dft", "energy_above_hull_meV_per_atom": 0, "magnetic_order": "none"}, "notes_on_the_results": {"notes": ["The interpolation misses further points by about 13 meV, which is more than our check allows. So the figures are only a guide, and aren't counted as this crystal's values.", "The bands are r²SCAN's, corrected by a fit to HSE06's own levels at 48 k-points. Near the edges the fit misses a point that is left out of it by about 18 meV, on average.", "The bands have an overlap of 1.24 eV, against an overlap of 1.08 eV in r²SCAN with spin–orbit coupling. A narrow gap or an overlap can change much with the method, and these results with it. HSE06 was made self-consistent on a thin k-mesh, which can widen a narrow gap by about 0.05 eV.", "Within 0.3 eV of their bottom, the conduction bands have minima at a point near k = (0.34, 0.56, 0.01) (4 valleys) and at a point near k = (0.34, 0.07, 1) (4 valleys). Here k is in the reciprocal axes of the conventional cell. Valleys with a barrier of under 15 meV between them count as one.", "BoltzTraP2 interpolated the bands from 643 k-points that symmetry leaves distinct, and misses further points in and around the overlap by about 13 meV.", "If the real crystal has a gap, even HSE06 may leave it too narrow or closed, since the structure was relaxed without one, which can move the bonds that set it.", "The undoped crystal's own electrons and holes change the coefficient by 10 μV/K or more up to 10²¹ per cm³ at 300 K, up to 10²⁰ at 600 K and up to 10²¹ at 900 K, and the second set's often at heavier doping and lower temperature too. Those values hang on the overlap, and on giving electrons and holes the same relaxation time.", "The undoped values hang on the overlap, and the coefficient above all on the assumption that electrons and holes have the same relaxation time.", "The values without an axis are for grains of all orientations side by side. It can conduct under 5% as well along b and along c as it does at best, so the coefficient there is of little use, and a few carriers of the other sign can set it.", "The highest power factor is sought among the dopings of 10¹⁷ to 10²¹ per cm³ that give the coefficient the carriers' own sign, and leave the Fermi level within 0.5 eV of the overlap. At 300, 600 and 900 K its coefficient is under 100 μV/K in size, so the carriers' own conduction of heat would leave a poor thermoelectric."]}, "run_times": {"this_property": ["r²SCAN+SOC single point with band energies, 16 runs (20 atoms, 144 k-points): from 39 s (bands at 6 k-points) to 2.4 min (bands at 68 k-points) on 16 vCPUs (AMD EPYC), summing to 24 min.", "Gaussian-process model of a hybrid's correction to the bands, 4 runs: 1 to 2 s each on 4 vCPUs (AMD EPYC), summing to 7 s.", "HSE06+SOC single point with band energies, 7 runs (20 atoms, 12 k-points, bands at 6 k-points, light settings): 66 s to 1.8 min each on 32 vCPUs (AMD EPYC), summing to 11 min.", "BoltzTraP2, band interpolation and Boltzmann transport (20 atoms, 18 bands, 643 irreducible k-points): 10 s on 4 vCPUs (AMD EPYC).", "BoltzTraP2, band interpolation and search for valleys (20 atoms, 18 bands, 643 irreducible k-points): 7 s on 4 vCPUs (AMD EPYC).", "Together these used 12 vCPU-hours."]}}